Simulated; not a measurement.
{"formula": "Nb6Co16Si7", "space_group": "Fm-3m", "property": "phonon-limited electrical resistivity", "method": {"name": "An attempt at harmonic phonons and their coupling to each spin's electrons by linear response in PBEsol, without spin–orbit coupling", "program": "dft", "known_error": "It leaves out magnons and disorder of the spins, and in our tests it gave 0.24 to 0.79 times the measured resistivities of seven magnets that are ordered at 300 K, and Fe's current a polarisation of 21%, against 77% measured in a film (arXiv:2412.20531)."}, "notes": ["It's in PBEsol since we don't run r²SCAN's linear response on magnets.", "The remaining notes are on the crystal's structure and ground state.", "r²SCAN can give a metal moments that are too large, or that the real one lacks, and can choose the wrong order."], "values": {"resistivity_300K_microohm_cm": null}, "structure": {"cell": {"a": 11.165}, "sites": [["Nb", "24e", 0.2952, 0, 0], ["Co", "32f", 0.1185, 0.1185, 0.1185], ["Co", "32f", 0.3289, 0.3289, 0.3289], ["Si", "4a", 0, 0, 0], ["Si", "24d", 0, 0.25, 0.25]], "relaxed_in": "r²SCAN", "starting_structure": "a calculated one from the Materials Project"}, "ground_state": {"method": "r²SCAN", "program": "dft", "energy_above_hull_meV_per_atom": 0, "magnetic_order": "antiferromagnetic"}, "notes_on_the_results": {"notes": ["No value is given. PBEsol loses its moments, so the response would be of another state than the ground state's. Either state may be the real one."]}, "run_times": {"this_property": ["PBEsol single point, 2 runs (29 atoms): 26 s (3×3×3 k-mesh, spin-polarised) and 28 s (7×7×7 k-mesh) on 4 vCPUs (AMD EPYC).", "PBEsol single point (29 atoms, 7×7×7 k-mesh, spin-polarised): 29 s on 16 vCPUs (AMD EPYC).", "PBEsol relaxation (29 atoms, 5×5×5 k-mesh, 5 steps): 11 s on 16 vCPUs (AMD EPYC).", "Together these used 14 vCPU-minutes."]}}